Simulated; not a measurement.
{"formula": "Sc3Hf", "space_group": "Imm2", "property": "relaxed structure and formation energy", "method": {"name": "r²SCAN", "program": "dft", "known_error": "On alloys and other crystals with few anions or none in our tests, it missed measured formation enthalpies by 0.05 eV per atom and volumes by 1.5% on average. Its competing phases and elements may have used any of our builds. Put on one zero, their energies agreed within 0.13 meV per atom in nine of ten, but about one magnetic run in fifty ended in another state."}, "notes": ["A learned potential took the relaxation's first steps, and DFT finished it. No distortion of lower symmetry was looked for, except any that an order of spins or orbitals brings, so the crystal may be unstable against one.", "The values with spin–orbit coupling rest on a further run, with no atom moved and the spins started along c. All the others leave it out.", "The hull is built from a list of measured and predicted phases of these elements, in the same method. Most of those were relaxed by a learned potential and then loosely by DFT, which in a few left the potential's cell as it was.", "In our tests the cohesive energies of 22 transition metals missed by 0.4 eV per atom on average, and a compound carries its elements' errors in proportion.", "The states at the Fermi level are averaged over about 0.1 eV.", "A label such as Sc1 counts that element's sites, in the structure's order.", "The formation energy is relative to hcp Sc (ferromagnetic in r²SCAN, unlike the real metal; the moments lower that metal by about 40 meV per Sc atom) and hcp Hf.", "Our list of phases has no other structure of this formula, so none was compared."], "caution": "Some of these results are doubtful; see the notes after them.", "structure": {"cell": {"a": 3.26, "b": 10.323, "c": 5.694}, "sites": [["Sc", "2a", 0, 0, 0], ["Sc", "4d", 0, 0.2454, 0.3288], ["Hf", "2b", 0, 0.5, 0.9959]], "relaxed_in": "r²SCAN", "before_relaxation": {"source": "a calculated one from the Alexandria database", "space_group": "Imm2", "cell": {"a": 3.256, "b": 10.204, "c": 5.697}, "sites": [["Sc", "2a", 0, 0, 0], ["Sc", "4d", 0, 0.2479, 0.3302], ["Hf", "2b", 0, 0.5, 0.9943]]}}, "values": {"formation_energy_eV_per_atom": 0.036, "energy_above_hull_meV_per_atom": 38, "cohesive_energy_eV_per_atom": 4.57, "band_gap_eV": 0.0, "states_at_fermi_level_per_eV_per_atom": 0.95, "unenhanced_sommerfeld_coefficient_mJ_per_K2_per_mol_of_atoms": 2.25, "density_g_per_cm3": 5.43, "volume_Å3_per_atom": 23.95, "magnetic_order": "ferromagnetic", "kind_of_order_is_decided_in_this_method": true, "net_moment_μB_per_formula_unit": 1.32, "formation_energy_with_spin_orbit_eV_per_atom": 0.033, "band_gap_with_spin_orbit_eV": 0.0, "states_at_fermi_level_with_spin_orbit_per_eV_per_atom": 0.97, "dimensions_of_bonding": 3, "is_polar": true, "nearest_neighbours_Å": {"Sc–Sc": 3.15, "Sc–Hf": 3.16}, "neighbours": {"Sc1": "8 Sc (2 at 3.15, 4 at 3.24 and 2 at 3.26 Å) and 4 Hf (2 at 3.26 and 2 at 3.30 Å) [anticuboctahedron]", "Sc2": "9 Sc at 3.15 to 3.28 Å and 3 Hf (2 at 3.16 and 1 at 3.24 Å) [anticuboctahedron]", "Hf": "10 Sc at 3.16 to 3.30 Å and 2 Hf at 3.26 Å [anticuboctahedron]"}, "lowest_mixture_of_other_formulas": [{"formula": "Sc", "share_of_atoms": 0.7}, {"formula": "ScHf5", "space_group": "P-62m", "share_of_atoms": 0.3, "formation_energy_eV_per_atom": -0.006, "structure_is_from": "the Materials Project"}], "energy_above_that_mixture_meV_per_atom": 38}, "notes_on_the_results": {"notes": ["The relaxed crystal is itself among the listed phases, one from Alexandria.", "DFT often gives a metal weak moments that the real one lacks, so this one's may not be real."]}, "run_times": {"relaxation_and_ground_state": ["The learned potential PET-MAD, first guess at the structure, which DFT may not use (4 atoms): 12 s on 4 vCPUs (AMD EPYC).", "r²SCAN single point, 7 runs: from 11 s (4 atoms, 432 k-points, light settings) to 90 s (8 atoms, 216 k-points, spin-polarised, light settings) on 4 vCPUs (AMD EPYC), summing to 4.2 min.", "r²SCAN single point, 2 runs (8 atoms, spin-polarised, light settings): 32 s (200 k-points) and 40 s (216 k-points) on 16 vCPUs (AMD EPYC).", "r²SCAN relaxation, 3 runs (4 atoms): from 17 s (432 k-points, spin-polarised, 5 steps) to 66 s (2,304 k-points, spin-polarised, 4 steps) on 16 vCPUs (AMD EPYC), summing to 1.8 min.", "r²SCAN relaxation (4 atoms, 432 k-points, 5 steps): 19 s on 4 vCPUs (AMD EPYC).", "r²SCAN single point with band energies (4 atoms, 2,304 k-points, bands at 372 k-points, spin-polarised): 40 s on 16 vCPUs (AMD EPYC).", "r²SCAN single point with density of states (4 atoms, 1,800 k-points, spin-polarised): 32 s on 16 vCPUs (AMD EPYC).", "r²SCAN+SOC single point with density of states (4 atoms, 1,800 k-points): 74 s on 16 vCPUs (AMD EPYC).", "Together these used 1.8 vCPU-hours."]}}